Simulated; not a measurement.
{"what": "the N 1s XPS line, atom by atom", "series": ["the N 1s line in this stack, by the atom's bonds and depth, with typical atoms of the commonest and the most unlike bondings"], "stack": "nitrided SiO₂ on strained Si₀.₇₅Ge₀.₂₅(110)", "model": "The clean cell has 235 atoms and is 10.9 × 11.5 Å in the plane. It repeats 19 Å of Si₀.₇₅Ge₀.₂₅ and 13 Å of amorphous SiO₂, with no vacuum. In the plane the Si₀.₇₅Ge₀.₂₅ has r²SCAN's lattice constant of Si (a = 5.444 Å). The alloy has its share of Ge in each plane, at random, but its atoms that bond to the film's anions are all Si, and so are those that bear H. Its band edges are those of a 16-atom cell, which in r²SCAN lay within 0.06 eV (about 10% of the gap) of the mean of six random 64-atom ones. The film is one small, fully bonded network of about 2.3 g/cm³, which stands in for the glass. It has five N atoms near interface 1 and three near interface 2, but its band edges and permittivity are taken as the pure oxide's. The channel's atoms with one, two and three bonds to O or N number 11, 0 and 0 at interface 1, and 10, 0 and 1 at interface 2. The cell has the bonds of a model of nitrided SiO₂ on Si(110). That is one of 48 networks that were annealed by switching bonds under a model of springs, with four H atoms on chosen sorts of site. The learned potential PET-MAD relaxed the lowest, and r²SCAN chose among eight for a low energy, a clean gap, a small field in the channel and a usual density. The cell was aged until 47 anneals and pushes with PET-MAD proposed nothing that r²SCAN put 0.01 eV lower. r²SCAN then relaxed its atoms and its period. A real interface has many local structures, and this is only one.", "method": "XPS binding energies by ΔSCF in VASP 6.6.1, with plane waves to 420 eV and PAW potentials, in the screened hybrid HSE06, the meta-GGA r²SCAN and the GGA PBEsol, each self-consistent. A binding energy is the total energy with one core electron taken from one atom, less the ground state's, with the atoms held. The valence electrons relax about the hole. The hole is spherical and has no spin, and the other core electrons are frozen, so there are no multiplets, spin–orbit splittings, satellites or widths. The structures were relaxed beforehand in our DFT code's HSE06. The runs have the one k-point (¼, ¼, ¼). The electron leaves the cell, and the hole's periodic images are removed by this study's own solution of Komsa and Pasquarello's model, with the layers' calculated optical permittivities. That leaves a lone hole at its nearest interface, with the thick layer on each side going on for ever, and with any layer of under 8.5 Å between them as it is. No layer has free carriers. The PAW files are Ge_d_GW, H, N, O and Si_GW. VASP's warning from BRMIX comes once, as a charged cell's run starts from neutral atoms' densities, and is harmless there. Where mixing didn't settle, a run went on by direct minimisation, and any error from FEXCP is that first try's.", "known_errors": "Against measurements, this study's HSE06 values (r²SCAN's at metals) were off on average by 0.32 eV (28.4%) in 55 shifts of atoms at interfaces or defects (with the right sign in 50 of the 51 of 0.3 eV or more), 0.33 eV (12.1%) in 16 shifts between layers (with the right sign in 16 of the 16 of 0.3 eV or more) and 0.42 eV (42% of a typical shift of 1 eV) in 38 lines counted from another element's or from a metal's Fermi level. Our marks are 25% with nine right signs in ten for each of the first two groups, and 0.5 eV for the third. By those, the first misses. Without GeO₂'s values, whose miss led us to change Ge's PAW file, the first group was 0.29 eV (26.6%) off, and the first misses. 49 more measured values have no calculated one. A measured peak's assignment to a bonding is itself often inferred, and some were measured on another shell, as Ga's and Ge's 3d. As a test of the frozen core, HSE06's shifts between gas molecules were set against all-electron ΔSCF in PySCF: N 1s was, on average over 5 shifts, 0.07 eV (2%) off. In r²SCAN, a cell of twice the area moved six shifts in three clean stacks by up to 0.04 eV (4% of a shift of 1 eV), and a 4 × 4 mesh of k-points by up to 0.01. A shift between two layers includes this model's interface dipole. Its error can only be judged from the band offsets, which have the functional's own error too.", "conventions": "Each binding energy is calculated as a difference from the same line in a gas, and put on an absolute scale by the measured N 1s at 405.56 eV in NH₃ (as given in Huang, J. Chem. Theory Comput., 20, 7990, 2024). A shift uses no measured value. The valence edge of Si₀.₇₅Ge₀.₂₅ is its bulk's, at the layer's middle in the clean stack, in each functional's own bands, and a crystal's includes spin–orbit coupling. Its distance from this cell's last filled level is our DFT code's, with r²SCAN's for PBEsol. A measurement from the Fermi level is higher by that level's height over the edge. An IAO charge is an atom's charge in our DFT code's intrinsic atomic orbitals, in HSE06, without the hole. Atoms keep their numbers in the clean stack. A depth counts from the plane that divides two layers, which an interface's own atoms can lie on either side of. Both interfaces are strained Si₀.₇₅Ge₀.₂₅(110) under nitrided SiO₂.", "atoms_with_a_hole": [{"atom": "N125", "place": "2.7 Å into the amorphous SiO₂ from interface 1", "bonds_angstrom": {"Si141": 1.734, "Si153": 1.734, "Si161": 1.737}, "bond_angles_degrees": [116, 120, 123], "iao_charge": -1.14, "N 1s binding energy from the valence edge of Si₀.₇₅Ge₀.₂₅, eV": {"HSE06": 397.88, "r²SCAN": 398.09, "PBEsol": 398.36}}, {"atom": "N130", "place": "0.3 Å into the amorphous SiO₂ from interface 2", "bonds_angstrom": {"H131": 1.015, "Si160": 1.686, "Si3": 1.711}, "bond_angles_degrees": [110, 118, 132], "iao_charge": -1.04, "N 1s binding energy from the valence edge of Si₀.₇₅Ge₀.₂₅, eV": {"HSE06": 397.08, "r²SCAN": 397.32, "PBEsol": 397.54}}], "median minutes for one hole on 32 CPUs, with each functional starting from the last one's orbitals": {"PBEsol": 4.0, "r²SCAN": 5.4, "HSE06": 25.9}, "run_times": ["single points of the ground state in VASP, in PBEsol, then r²SCAN, then HSE06 (235 atoms): 2,572 s on 32 vCPUs (AMD EPYC).", "single points with a core hole in VASP, in PBEsol, then r²SCAN, then HSE06, 2 runs (235 atoms): 2,009 to 2,235 s each on 32 vCPUs (AMD EPYC, Intel Xeon)."]}